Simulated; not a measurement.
{"formula": "CsPb3Br7", "space_group": "C2/m", "property": "band gap", "method": {"name": "HSE06, without phonons or spin–orbit coupling, but for the values that name the coupling", "program": "dft", "known_error": "In our tests on ten halides of Tl or Pb, HSE06 without spin–orbit coupling missed the measured gap by 0.3 eV on average, either way."}, "notes": ["HSE06's band edges were sought on its k-mesh, at points where the ground state's bands lie at or near their edges, and where its own levels pointed to a narrower gap. So a place that symmetry doesn't fix is usually taken from those bands, and is only rough.", "The change that spin–orbit coupling makes to the gap is from HSE06 made self-consistent with it.", "In our tests on five halides of Tl or Pb, HSE06's gap with the coupling was 0.4 to 1.0 eV narrower than the measured one.", "Coordinates of k are in the reciprocal axes of the conventional cell."], "structure": {"cell": {"a": 9.438, "b": 11.027, "c": 7.437, "beta": 104.06}, "sites": [["Cs", "2a", 0, 0, 0], ["Pb", "2b", 0, 0.5, 0], ["Pb", "4h", 0, 0.2728, 0.5], ["Br", "2c", 0, 0, 0.5], ["Br", "4i", 0.3453, 0, 0.3062], ["Br", "8j", 0.1847, 0.2985, 0.2178]], "relaxed_in": "r²SCAN+rVV10", "starting_structure": "a calculated one from the Alexandria database"}, "values": {"band_gap_eV": 3.31, "gap_type": "indirect", "valence_top_at": "near k = (0.21, 0.79, −0.16)", "conduction_bottom_at": "near k = (0.01, 0.41, 0.5)", "least_direct_gap_eV": 3.4, "least_direct_gap_at": "zone-boundary point k = (0.5, 0.5, 0)", "band_gap_with_spin_orbit_eV": 2.81, "least_direct_gap_with_spin_orbit_eV": 2.85}, "ground_state": {"method": "r²SCAN+rVV10", "program": "dft", "energy_above_hull_meV_per_atom": 44, "band_gap_eV": 2.87, "band_gap_with_spin_orbit_eV": 2.38, "magnetic_order": "none"}, "run_times": {"this_property": ["HSE06 single point with band energies, 2 runs (11 atoms): 14 s (24 k-points, bands at 5 k-points) and 17 s (12 k-points, bands at 2 k-points) on 16 vCPUs.", "HSE06+SOC single point with band energies (11 atoms, 12 k-points, bands at 2 k-points): 1.8 min on 16 vCPUs (Intel Xeon).", "Together these used 37 vCPU-minutes."]}}